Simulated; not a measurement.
{"formula": "Ba2EuIrO6", "space_group": "C2/m", "property": "band gap", "method": {"name": "HSE06, without phonons or spin–orbit coupling", "program": "dft", "known_error": "In our one test on a magnet of a 4d or 5d metal HSE06's gap was about 2 eV wider than the measured one, and in 44 magnetic insulators of 3d metals it missed by 0.7 eV on average."}, "notes": ["The least direct gap is taken within one spin.", "HSE06's band edges were sought on its k-mesh, at points where the ground state's bands lie at or near their edges, and where its own levels pointed to a narrower gap. So a place that symmetry doesn't fix is usually taken from those bands, and is only rough.", "HSE06 with spin–orbit coupling isn't set up here for magnets.", "Spin–orbit coupling, which is left out, splits a partly filled f shell, and may change this gap markedly.", "Coordinates of k are in the reciprocal axes of the conventional cell.", "The remaining notes are on the crystal's structure and ground state.", "r²SCAN can make the volume of a compound of divalent Eu 5% too small. It also binds trivalent Eu too weakly, by about 0.6 eV for each Eu atom beyond its usual error, in our test against measurement.", "The magnetic orders were compared without spin–orbit coupling, which is strong on Ir, and can change which is lowest.", "r²SCAN can give a metal moments that are too large, or that the real one lacks, and can choose the wrong order."], "caution": "Some of these results are doubtful; see the notes after them.", "structure": {"cell": {"a": 10.352, "b": 5.965, "c": 5.972, "beta": 125.3}, "sites": [["Ba", "4i", 0.2496, 0, 0.7493], ["Eu", "2a", 0, 0, 0], ["Ir", "2d", 0, 0.5, 0.5], ["O", "4i", 0.2685, 0, 0.2495], ["O", "8j", 0.0102, 0.2682, 0.2795]], "relaxed_in": "r²SCAN", "starting_structure": "a guess, made by putting other elements into another crystal's structure, and relaxing or resizing it with learned potentials"}, "values": {"band_gap_eV": 0.76, "gap_type": "indirect", "valence_top_at": "zone-boundary point k = (1, 0, −0.5)", "conduction_bottom_at": "Γ", "least_direct_gap_eV": 1.14, "least_direct_gap_at": "near k = (0, 0.4, 0)", "band_gap_with_spin_orbit_eV": null}, "ground_state": {"method": "r²SCAN", "program": "dft", "energy_above_hull_meV_per_atom": 0, "band_gap_eV": 0.0, "band_gap_with_spin_orbit_eV": 0.0, "magnetic_order": "ferrimagnetic"}, "notes_on_the_results": {"notes": ["Both edges belong to the majority spin.", "HSE06 can hold up moments and open a false gap in a compound of a 4d or 5d metal that is really a metal, as many ruthenates and molybdates are.", "The structure was relaxed as a metal's, since r²SCAN leaves it no gap.", "The remaining notes are on the crystal's structure and ground state.", "Its Eu has a moment of about 6 μB, which marks it as trivalent, or nearly so. The real trivalent ion has no moment in its ground state, since its orbital moment, which is left out here, cancels its spin. r²SCAN also puts its one empty majority-spin 4f level at or just above the Fermi level, which closes any real gap or makes it far too narrow.", "r²SCAN puts europium's filled 4f states too high, which often closes a gap, and then makes its magnetic order unreliable. In that functional the crystal's electrons nearly fill whole bands, so the real one may well be a semiconductor.", "Spin–orbit coupling takes the ground state's density of states at the Fermi level from 0.28 to 0.20 per eV per atom."]}, "run_times": {"this_property": ["HSE06 single point with band energies, 2 runs (10 atoms, 5×5×5 k-mesh, bands at 13 k-points, spin-polarised): 2.4 to 2.6 min each on 16 vCPUs (Intel Xeon).", "PBEsol+U single point, 6 runs (10 atoms, 16 k-points, spin-polarised): 8 to 12 s each on 4 vCPUs (Intel Xeon), summing to 60 s.", "PBEsol+U search for the lowest filling of the orbitals (10 atoms, 16 k-points, spin-polarised, light settings): 1.7 min on 4 vCPUs (Intel Xeon).", "Together these used 91 vCPU-minutes."]}}